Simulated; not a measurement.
{"formula": "LaIr2Ge4", "space_group": "Pnma", "property": "Bader charges", "method": {"name": "r²SCAN, with Bader's analysis of the density", "program": "our DFT code", "known_error": "In our tests on over 100 crystals, our DFT code's and VASP's mean charges of an element differed by 0.01 e in the median, and by about 0.3 e at most, in perchlorates, where our DFT code's match a calculation with all the electrons."}, "notes": ["Sites are numbered by element in the order of the structure's list, and are given only where an element's atoms differ by 0.05 e or more.", "A Bader charge is not an oxidation state: in a salt it's usually smaller, and in an alloy it also counts how the atoms share the space.", "Our own script averages the atoms' charges, and gives any maximum of the density on a bond between two like atoms of a non-metal or metalloid to those atoms.", "Electrons between the atoms, as in an electride, count as an atom's unless the density has a maximum there.", "The values leave out spin–orbit coupling."], "values": {"mean_charges_e": {"La": 1.49, "Ir": -1.11, "Ge": 0.18}, "charges_of_unlike_sites_e": {"Ge1": 0.46, "Ge2": 0.04, "Ge3": 0.16, "Ge4": 0.07}, "mean_basin_volumes_Å3": {"La": 19.5, "Ir": 21.3, "Ge": 16.0}}, "structure": {"cell": {"a": 17.536, "b": 4.286, "c": 6.719}, "sites": [["La", "4c", 0.1416, 0.25, 0.0066], ["Ir", "4c", 0.2095, 0.25, 0.4927], ["Ir", "4c", 0.4682, 0.25, 0.2453], ["Ge", "4c", 0.0658, 0.25, 0.5315], ["Ge", "4c", 0.3048, 0.25, 0.7882], ["Ge", "4c", 0.3189, 0.25, 0.1971], ["Ge", "4c", 0.4689, 0.25, 0.6372]], "relaxed_in": "r²SCAN", "starting_structure": "a calculated one from the Alexandria database"}, "ground_state": {"method": "r²SCAN", "program": "our DFT code", "energy_above_hull_meV_per_atom": 41, "magnetic_order": "none"}, "run_times": {"this_property": ["Our DFT code, r²SCAN single point with Bader charges (28 atoms, 160 k-points): 74 s on 16 vCPUs (Intel Xeon)."]}}